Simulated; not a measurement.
{"material": "amorphous SiO₂/largely crystalline HfO₂ with an oxide layer of 75% Tl and 25% La", "family": "dipole layers between amorphous silica and largely crystalline hafnia", "design": {"dopant": "Tl", "codopant": "La", "share": 25}, "added_cations_1e14_per_cm2": {"La": 1.81, "Tl": 5.44}, "method": "Learned potentials made this structure. NEP89 quenched the two films, and PET-MAD relaxed them, and then, with every mass set to 25 u, melted the middle of the stack at 5000 K, held it at 3200 K for 4.5 ps, cooled it to 1400 K in 9 ps and then to 100 K, and relaxed it. r²SCAN at 500 eV (PAW, Γ point, dipole correction) then relaxed it for up to 12 steps, towards 0.12 eV/Å. Atoms tagged 0 stayed where the potentials put them, and those tagged 2 moved as one body. The undoped stacks' and crystalline oxides' values were calculated beforehand in the DFT code, with the same PAW files. A threshold shift is the vacuum step of a blank, which is the same stack with a layer of HfO₂, less this stack's.", "check_against_measurements": "This method missed its check: for six elements, differences between mean shifts were 0.32 V off, where 0.25 was allowed and predicting no change gives 0.44. That supports a large change's direction, and not its size. The other quantities are unchecked. No measured shift was compared for Tl.", "limits": "There is no silicon channel, gate metal or fixed charge, and the layer was put at the interface by hand. The potentials have no explicit long-range electrostatics. PET-MAD's energies favour large dipoles more than r²SCAN's do, so it probably exaggerates differences between layers. The slab's free faces can set its gap. The melt's height is fixed by an assumed volume for each oxide, which the added thickness mostly repeats.", "note": "This is one small glass. Its step scatters from glass to glass by 0.6 to 1.2 V, depending on the layer, so only the mean of many is a prediction. A state's shares are as the DFT code divides it among the atoms, and another division would give other shares.", "zero_of_the_shifts": "The blank only adds HfO₂ to HfO₂, which should shift nothing, yet its vacuum step lies 0.26 ± 0.05 V from that of the stack with no layer, for an unknown cause. So the zero of these shifts is unsure by about that much, and those from the blank were mostly more negative than the measured ones.", "threshold_shift_of_all_cells_V": {"mean": -1.09, "standard_error": 0.087, "cells": 125, "mean_from_the_stack_with_no_layer": -0.82}, "r2SCAN": {"vacuum_step_hafnia_less_silica_eV": 1.866, "slab_gap_eV": 1.818, "highest_filled_state_shares": {"O": 0.95, "Si": 0.0, "Hf": 0.05, "La": 0.0, "Tl": 0.01}, "lowest_empty_state_shares": {"O": 0.34, "Si": 0.04, "Hf": 0.0, "La": 0.0, "Tl": 0.63}, "threshold_shift_V": -3.294, "largest_force_left_eV_per_angstrom": 0.804, "dopants": {"La": {"effective_coordination_number": 4.39, "oxygen_bond_angstrom": 2.426, "share_of_its_oxygens_on_Si": 0.25, "share_of_its_oxygens_on_Hf": 0.75}, "Tl": {"effective_coordination_number": 5.01, "oxygen_bond_angstrom": 2.799, "share_of_its_oxygens_on_Si": 0.45, "share_of_its_oxygens_on_Hf": 0.61}}, "Si_O_Si_bridges": 45, "oxygens_on_one_Si": 6, "O_O_bonds": 0}, "structure_from_the_learned_potentials": {"cell_angstrom": [10.5, 10.5, 29.0], "elements": "O Si Si Si O O O Si O O O Si Si O Si O Si Si Si O Si O O Si O O O Si Si O O O O O Si O O Si O O Si O O O O Si O O Si O O O O Si O Si O O O Si Si O O Si O O O O O O O O O O O O O O O Hf O O O Hf O O O Hf O O Hf O Hf O O O O Hf O O O Hf O O Hf O O Hf Hf Hf O O O Hf O Hf O O O O O Hf Hf Hf Hf O O O Hf Hf O O Hf O O O Hf Hf Hf O Hf O O O La O O O Tl Tl Tl Tl Tl Tl La O O O", "tags": "00111100000110111001000110100110001110100111110011010100111110001101111012212111111212121221211121122221122121122121221212122111122212221121222111111111111111", "positions_angstrom": [[3.377, 3.662, 5.796], [4.443, 4.417, 6.78], [7.271, 6.701, 8.886], [3.3, 0.884, 13.103], [8.812, 8.828, 14.005], [0.541, 5.816, 11.384], [4.053, 10.207, 8.244], [3.452, 9.07, 7.241], [10.32, 10.194, 5.609], [0.429, 7.787, 6.892], [9.6, 4.135, 7.107], [3.738, 8.441, 11.93], [4.921, 9.999, 9.633], [0.727, 4.237, 5.152], [5.529, 1.902, 11.432], [5.226, 3.235, 10.55], [0.848, 7.38, 11.194], [1.226, 7.245, 8.241], [0.24, 4.218, 8.226], [3.962, 4.976, 13.752], [5.361, 7.169, 6.724], [0.87, 9.965, 8.064], [9.397, 2.346, 5.118], [8.803, 8.332, 12.514], [0.679, 1.282, 9.947], [4.699, 8.564, 6.337], [7.086, 1.77, 11.592], [9.644, 3.925, 5.52], [10.428, 0.563, 8.739], [2.289, 7.786, 11.762], [9.025, 10.454, 9.267], [4.219, 6.012, 6.657], [7.773, 5.666, 7.751], [6.551, 6.678, 5.732], [1.457, 2.273, 10.985], [6.176, 5.092, 12.52], [10.128, 3.746, 9.586], [0.819, 9.331, 6.564], [4.641, 1.843, 12.834], [2.749, 7.837, 8.079], [1.814, 3.294, 5.998], [8.267, 7.93, 9.21], [2.184, 1.233, 11.991], [3.664, 9.775, 12.861], [8.072, 6.904, 12.408], [4.599, 5.615, 12.447], [6.019, 4.172, 6.387], [0.948, 5.666, 8.337], [7.958, 9.4, 9.846], [4.736, 0.793, 10.522], [9.992, 1.498, 7.486], [10.318, 8.298, 11.996], [1.41, 1.772, 5.588], [3.93, 3.987, 9.965], [2.364, 9.515, 6.113], [7.235, 5.285, 6.242], [4.615, 7.272, 12.651], [2.56, 3.186, 10.236], [0.708, 7.82, 9.65], [10.295, 4.61, 12.173], [7.507, 5.564, 11.751], [4.112, 3.984, 8.304], [5.928, 7.349, 8.252], [10.37, 1.303, 5.904], [7.038, 5.827, 10.208], [0.532, 3.178, 11.958], [1.483, 3.366, 7.596], [8.002, 9.315, 11.45], [4.411, 8.734, 10.48], [8.689, 4.462, 11.759], [3.962, 5.339, 10.917], [8.346, 4.826, 5.125], [1.469, 1.299, 20.15], [3.28, 5.265, 22.064], [10.279, 0.014, 22.061], [8.549, 8.428, 17.126], [6.778, 7.792, 21.874], [3.671, 0.578, 18.213], [8.615, 1.215, 20.271], [4.942, 5.839, 18.572], [1.896, 5.178, 15.813], [2.258, 2.544, 17.37], [7.062, 5.872, 18.293], [10.28, 3.791, 23.45], [3.029, 6.371, 17.887], [8.528, 2.497, 23.821], [1.286, 3.828, 19.541], [1.529, 1.127, 22.344], [10.281, 4.926, 13.74], [5.028, 7.749, 23.829], [3.28, 3.789, 23.446], [10.37, 4.868, 17.421], [5.031, 1.126, 22.344], [2.84, 1.186, 14.597], [6.032, 8.696, 15.715], [7.563, 3.322, 15.745], [3.278, 2.538, 21.86], [6.988, 7.204, 16.691], [0.692, 10.32, 16.622], [1.533, 4.937, 23.88], [3.279, 0.011, 22.058], [8.529, 6.383, 22.361], [1.528, 2.497, 23.814], [4.937, 6.384, 20.34], [10.434, 5.746, 15.533], [8.53, 10.194, 23.878], [10.28, 5.267, 22.068], [6.904, 2.158, 19.714], [10.278, 9.046, 23.456], [9.746, 9.218, 15.825], [6.784, 0.468, 18.343], [5.029, 2.496, 23.816], [10.272, 2.542, 21.863], [1.967, 4.554, 17.784], [5.03, 4.936, 23.879], [7.628, 1.537, 16.737], [10.27, 7.793, 21.875], [8.527, 7.75, 23.836], [0.538, 7.61, 15.45], [6.778, 2.54, 21.861], [9.226, 2.312, 17.826], [8.529, 1.13, 22.346], [5.231, 9.897, 17.237], [5.032, 6.378, 22.357], [6.781, 3.789, 23.449], [5.52, 8.039, 18.086], [5.016, 1.61, 20.229], [8.575, 3.867, 19.708], [8.305, 4.372, 17.658], [3.279, 9.045, 23.453], [6.781, 5.265, 22.066], [1.53, 10.192, 23.875], [10.169, 2.591, 19.687], [5.028, 10.192, 23.875], [1.527, 7.75, 23.828], [8.531, 4.938, 23.882], [2.413, 0.668, 16.515], [3.169, 2.206, 19.466], [6.78, 9.044, 23.455], [3.905, 4.032, 18.694], [1.53, 6.379, 22.358], [6.78, 0.012, 22.061], [3.277, 7.79, 21.872], [8.635, 0.402, 15.536], [3.319, 7.056, 15.633], [3.461, 9.407, 16.304], [8.415, 5.874, 16.009], [6.512, 9.892, 9.257], [6.737, 1.182, 6.988], [7.935, 2.937, 9.436], [8.974, 1.696, 13.291], [2.664, 8.722, 19.6], [8.04, 8.946, 19.73], [6.417, 10.12, 13.899], [5.323, 3.602, 15.339], [5.696, 1.139, 16.009], [6.586, 3.174, 18.041], [5.304, 5.786, 16.264]]}, "structure_after_r2SCAN": {"cell_angstrom": [10.5, 10.5, 29.0], "elements": "O Si Si Si O O O Si O O O Si Si O Si O Si Si Si O Si O O Si O O O Si Si O O O O O Si O O Si O O Si O O O O Si O O Si O O O O Si O Si O O O Si Si O O Si O O O O O O O O O O O O O O O Hf O O O Hf O O O Hf O O Hf O Hf O O O O Hf O O O Hf O O Hf O O Hf Hf Hf O O O Hf O Hf O O O O O Hf Hf Hf Hf O O O Hf Hf O O Hf O O O Hf Hf Hf O Hf O O O La O O O Tl Tl Tl Tl Tl Tl La O O O", "tags": "00111100000110111001000110100110001110100111110011010100111110001101111012212111111212121221211121122221122121122121221212122111122212221121222111111111111111", "positions_angstrom": [[3.377, 3.662, 5.796], [4.443, 4.417, 6.78], [7.256, 6.692, 8.886], [3.144, 0.845, 13.074], [8.691, 8.821, 13.993], [0.399, 5.807, 11.413], [4.053, 10.207, 8.244], [3.452, 9.07, 7.241], [10.32, 10.194, 5.609], [0.429, 7.787, 6.892], [9.6, 4.135, 7.107], [3.644, 8.41, 11.907], [4.895, 9.977, 9.65], [0.727, 4.237, 5.152], [5.441, 1.884, 11.497], [5.115, 3.196, 10.584], [0.752, 7.358, 11.191], [1.226, 7.245, 8.241], [0.24, 4.218, 8.226], [3.737, 4.924, 13.621], [5.361, 7.169, 6.724], [0.87, 9.965, 8.064], [9.397, 2.346, 5.118], [8.721, 8.349, 12.501], [0.626, 1.299, 9.944], [4.699, 8.564, 6.337], [6.995, 1.807, 11.708], [9.644, 3.925, 5.52], [10.428, 0.563, 8.739], [2.215, 7.716, 11.726], [9.005, 10.434, 9.218], [4.219, 6.012, 6.657], [7.773, 5.666, 7.751], [6.551, 6.678, 5.732], [1.35, 2.336, 10.98], [6.057, 5.116, 12.49], [10.143, 3.719, 9.58], [0.819, 9.331, 6.564], [4.506, 1.8, 12.863], [2.749, 7.837, 8.079], [1.814, 3.294, 5.998], [8.256, 7.917, 9.208], [2.097, 1.273, 11.94], [3.498, 9.759, 12.788], [7.994, 6.913, 12.362], [4.482, 5.614, 12.409], [6.019, 4.172, 6.387], [0.948, 5.666, 8.337], [7.941, 9.392, 9.833], [4.726, 0.763, 10.544], [9.992, 1.498, 7.486], [10.238, 8.306, 11.976], [1.41, 1.772, 5.588], [3.863, 3.99, 9.961], [2.364, 9.515, 6.113], [7.235, 5.285, 6.242], [4.531, 7.262, 12.627], [2.46, 3.242, 10.219], [0.66, 7.8, 9.638], [10.138, 4.594, 12.186], [7.388, 5.584, 11.736], [4.112, 3.984, 8.304], [5.928, 7.349, 8.252], [10.37, 1.303, 5.904], [6.941, 5.829, 10.184], [0.403, 3.181, 11.978], [1.483, 3.366, 7.596], [7.943, 9.332, 11.428], [4.346, 8.711, 10.463], [8.554, 4.455, 11.663], [3.907, 5.368, 10.847], [8.346, 4.826, 5.125], [0.86, 0.897, 20.174], [2.647, 4.856, 22.121], [9.646, -0.395, 22.118], [8.117, 8.122, 17.182], [6.146, 7.384, 21.931], [3.133, 0.215, 18.151], [7.988, 0.998, 20.301], [4.52, 5.4, 18.637], [1.526, 4.897, 15.781], [1.893, 2.269, 17.214], [6.637, 5.63, 18.419], [9.647, 3.382, 23.507], [2.646, 5.98, 17.92], [7.895, 2.088, 23.878], [0.938, 3.326, 19.482], [0.896, 0.719, 22.401], [9.972, 4.894, 13.734], [4.395, 7.341, 23.887], [2.647, 3.381, 23.504], [10.076, 4.698, 17.48], [4.398, 0.718, 22.401], [2.648, 1.134, 14.555], [5.654, 8.345, 15.702], [6.859, 2.905, 15.586], [2.645, 2.13, 21.918], [6.572, 6.85, 16.746], [0.28, 10.179, 16.549], [0.9, 4.529, 23.938], [2.646, -0.397, 22.115], [7.896, 5.974, 22.418], [0.896, 2.088, 23.872], [4.332, 6.024, 20.368], [10.068, 5.555, 15.618], [7.897, 9.785, 23.935], [9.647, 4.858, 22.126], [6.13, 1.576, 19.79], [9.645, 8.638, 23.514], [9.327, 9.015, 15.935], [6.209, 0.109, 18.379], [4.396, 2.087, 23.873], [9.639, 2.134, 21.92], [1.581, 4.21, 17.758], [4.397, 4.528, 23.937], [7.071, 1.358, 16.844], [9.637, 7.385, 21.932], [7.894, 7.342, 23.893], [0.12, 7.406, 15.602], [6.145, 2.132, 21.918], [8.762, 2.169, 17.879], [7.896, 0.721, 22.404], [4.74, 9.536, 17.204], [4.398, 5.97, 22.415], [6.148, 3.38, 23.506], [4.988, 7.687, 18.043], [4.304, 1.057, 20.296], [8.707, 4.024, 19.792], [8.062, 4.193, 17.983], [2.646, 8.637, 23.51], [6.148, 4.857, 22.123], [0.898, 9.784, 23.932], [9.688, 2.251, 19.792], [4.395, 9.783, 23.933], [0.894, 7.342, 23.885], [7.898, 4.53, 23.939], [2.05, 0.411, 16.414], [2.543, 1.813, 19.481], [6.146, 8.636, 23.513], [3.51, 3.599, 18.734], [0.896, 5.971, 22.415], [6.147, -0.397, 22.118], [2.644, 7.381, 21.93], [8.112, 0.16, 15.724], [3.008, 6.76, 15.706], [3.037, 9.124, 16.126], [8.044, 5.542, 16.111], [6.487, 9.879, 9.25], [6.841, 1.243, 7.2], [7.916, 2.906, 9.683], [8.63, 1.975, 13.848], [2.402, 8.219, 19.647], [7.532, 8.501, 19.839], [6.189, 9.909, 14.017], [4.672, 3.258, 15.306], [5.181, 0.808, 16.084], [6.312, 2.906, 18.331], [4.903, 5.414, 16.315]]}, "run_times": ["melt and quench of 2 cells with the learned potential PET-MAD, 64 runs (158 atoms): 2,806 to 4,915 s each on 4 vCPUs (AMD EPYC, Intel Xeon).", "r²SCAN relaxation, 125 runs (158 atoms): 82 to 870 s each on 16 vCPUs (AMD EPYC, Intel Xeon).", "HSE06 single point, 4 runs (158 atoms): 416 to 994 s each on 16 vCPUs (AMD EPYC, Intel Xeon)."]}